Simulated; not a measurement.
{"formula": "Ba2SmUS6", "space_group": "P2_1/c", "property": "Bader charges", "method": {"name": "r²SCAN+rVV10, with Bader's analysis of the density", "program": "our DFT code", "known_error": "In our tests on ten compounds of lanthanides with 4f in the core, our DFT code's charge on the lanthanide was 0.03 to 0.08 e higher than VASP's, and no other element's differed by more."}, "notes": ["A Bader charge is not an oxidation state: in a salt it's usually smaller, and in an alloy it also counts how the atoms share the space.", "Our own script averages the atoms' charges, and gives any maximum of the density on a bond between two like atoms of a non-metal or metalloid to those atoms.", "The values leave out spin–orbit coupling.", "The remaining notes are on the crystal's structure and ground state.", "Sm is calculated as trivalent, with its 4f electrons held in the core, so their moment and levels are left out. Its PAW file is pslibrary's, regenerated with an added f projector that was set by agreement with VASP.", "Sm's empty 4f level may really lie below the conduction band, and narrow the gap.", "A partly filled 5f shell has several states in r²SCAN, and a calculation can end in one that is up to 0.1 eV per atom above the lowest, with another gap and another ranking of the magnetic orders.", "The ground state's moments on uranium are the spins alone, without the orbital moments that spin–orbit coupling brings. The real moments on uranium, and their order, may be quite different, or they may vanish.", "r²SCAN puts the filled 5f levels of uranium too high and the empty ones too low, so the real gap may be much wider than r²SCAN's.", "With spin–orbit coupling a gap in r²SCAN+rVV10 is usually too narrow, so it needn't be nearer the real one than the gap without.", "The ground state's values with spin–orbit coupling are our DFT code's without it, plus the changes that VASP finds in r²SCAN, since our DFT code can't add it with our PAW files that hold 4f electrons in the core.", "r²SCAN+rVV10 can choose the wrong magnetic order, or give one to a crystal that really has none."], "caution": "The crystal's structure or ground state is in some doubt; see the notes after the results.", "values": {"mean_charges_e": {"Ba": 1.53, "Sm": 1.94, "U": 2.19, "S": -1.2}, "mean_basin_volumes_Å3": {"Ba": 27.4, "Sm": 17.5, "U": 18.1, "S": 31.3}}, "structure": {"cell": {"a": 7.19, "b": 7.482, "c": 12.592, "beta": 124.75}, "sites": [["Ba", "4e", 0.2675, 0.0642, 0.7499], ["Sm", "2a", 0, 0, 0], ["U", "2d", 0.5, 0, 0.5], ["S", "4e", 0.1677, 0.0211, 0.2573], ["S", "4e", 0.2521, 0.6938, 0.0457], ["S", "4e", 0.3565, 0.2086, 0.0475]], "relaxed_in": "r²SCAN+rVV10", "starting_structure": "a calculated one from the Alexandria database"}, "ground_state": {"method": "r²SCAN+rVV10", "program": "our DFT code", "energy_above_hull_meV_per_atom": 0, "magnetic_order_without_4f_moments": "antiferromagnetic"}, "notes_on_the_results": {"notes": ["The remaining notes are on the crystal's structure and ground state.", "The ground state's band edges weren't searched for again with spin–orbit coupling, so its gap with that may be too wide."]}, "run_times": {"this_property": ["Our DFT code, r²SCAN+rVV10 single point with Bader charges (40 atoms, 36 k-points, spin-polarised): 3.1 min on 16 vCPUs (Intel Xeon)."]}}